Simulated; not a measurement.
{"formula": "Hf4GaSi", "space_group": "P4/mcc", "property": "orbital make-up of the electronic states", "method": {"name": "r²SCAN, with Löwdin's projections of the states", "program": "our DFT code", "known_error": "In our tests on 61 crystals, our DFT code and VASP agreed within 0.05 eV on a centre and 1 point on a share nine times in ten, but another choice of orbitals often changes a share by 10 to 60% of itself, and typically moves a centre by 0.1 eV, or by 0.3 for an early metal's d and 0.7 for a metal's p."}, "notes": ["Our DFT code projects the states on free atoms' orbitals, made orthogonal by Löwdin's method, and our own script averages over energy, so counts and shares are approximate.", "A shell's centre is the mean energy of the middle 80% of its filled states, over all its element's atoms, and its marks are the means around their 10% and 90% points. Its count includes its share of the bonds, so a formally empty shell has one too.", "Energies are from the Fermi level, and states are counted down to −17 eV. A shell may have gaps between its marks, so its centre is a mean and needn't be a level. Weight in a distant band can pull a mark far out, and the centre too.", "Densities of states are of both spins, and are converged to about 5%, except beside narrow peaks and in dips. Those at the Fermi level are averaged over about 0.1 eV, so beside a steep edge they take in its tail.", "The rest of the states lies in shells that aren't named, such as most elements' outer s, or in no orbital, as between the atoms. Most metals' empty p shells aren't projected on, so their neighbours' counts and shares take in part of that weight.", "These states are calculated without spin–orbit coupling, which would split Hf 5d."], "values": {"filled_shells": {"Hf 5d": {"electrons_per_atom": 3.0, "centre_eV": -1.41, "lower_mark_eV": -4.7, "upper_mark_eV": -0.3}, "Ga 4s": {"electrons_per_atom": 1.0, "centre_eV": -6.62, "lower_mark_eV": -8.6, "upper_mark_eV": -2.5}, "Ga 4p": {"electrons_per_atom": 2.5, "centre_eV": -2.42, "lower_mark_eV": -6.2, "upper_mark_eV": -0.4}, "Si 3p": {"electrons_per_atom": 3.0, "centre_eV": -3.18, "lower_mark_eV": -6.6, "upper_mark_eV": -1.1}}, "states_at_the_fermi_level_per_eV_per_atom": 0.59, "mean_states_per_eV_per_atom_in_ranges_from_the_fermi_level": {"−1.5 to 0 eV": 1.11, "−0.3 to 0 eV": 0.82, "0 to 0.3 eV": 0.42, "0 to 1.5 eV": 0.43}, "shares_at_the_fermi_level_percent": {"Hf 5d": 79, "Ga 4p": 8, "Si 3p": 3, "the rest": 9}, "states_at_the_fermi_level_per_eV_per_atom_of_its_element": {"Hf 5d": 0.7, "Ga 4s": 0.014, "Ga 4p": 0.27, "Si 3p": 0.12}}, "structure": {"cell": {"a": 6.625, "c": 5.209}, "sites": [["Hf", "8m", 0.1583, 0.3482, 0], ["Ga", "2a", 0, 0, 0.25], ["Si", "2c", 0.5, 0.5, 0.25]], "relaxed_in": "r²SCAN", "starting_structure": "a calculated one from the Alexandria database"}, "ground_state": {"method": "r²SCAN", "program": "our DFT code", "energy_above_hull_meV_per_atom": 0, "magnetic_order": "none"}, "notes_on_the_results": {"notes": ["Within 1.5 eV of the Fermi level the density of states, per eV and atom and averaged over about 0.1 eV, is highest (1.67) at −0.50 eV. It stays above half of that from −1.23 to −0.12 eV. Within 1.5 eV of the Fermi level it is lowest (0.28) at +0.60 eV."]}, "run_times": {"this_property": ["Our DFT code, r²SCAN single point with density of states (12 atoms, 252 k-points, 1,300-point k-mesh for the density of states): 34 s on 16 vCPUs (AMD EPYC)."]}}